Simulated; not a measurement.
{"formula": "LaSc2Ni9", "space_group": "P6_3/mmc", "property": "relaxed structure and formation energy", "method": {"name": "r²SCAN", "program": "dft", "known_error": "On magnetic metals in our tests, it missed measured formation enthalpies by 0.08 eV per atom and volumes by 2% on average. Its competing phases and elements may have used any of our builds. Put on one zero, their energies agreed within 0.13 meV per atom in nine of ten, but about one magnetic run in fifty ended in another state."}, "notes": ["A learned potential took the relaxation's first steps, and DFT finished it. No distortion of lower symmetry was looked for, except any that an order of spins or orbitals brings, so the crystal may be unstable against one.", "The hull is built from a list of measured and predicted phases of these elements, in the same method. Most of those were relaxed by a learned potential and then loosely by DFT, which in a few left the potential's cell as it was.", "In our tests the cohesive energies of 22 transition metals missed by 0.4 eV per atom on average, and a compound carries its elements' errors in proportion.", "The states at the Fermi level are averaged over about 0.1 eV.", "A label such as Ni1 counts that element's sites, in the structure's order.", "The formation energy is relative to double hcp La, hcp Sc (ferromagnetic in r²SCAN, unlike the real metal; the moments lower that metal by about 40 meV per Sc atom) and ferromagnetic fcc Ni.", "Our list of phases has no other structure of this formula, so none was compared."], "caution": "Some of these results are doubtful; see the notes after them.", "values": {"formation_energy_eV_per_atom": -0.366, "energy_above_hull_meV_per_atom": 0, "cohesive_energy_eV_per_atom": 4.85, "band_gap_eV": 0.0, "states_at_fermi_level_per_eV_per_atom": 0.87, "unenhanced_sommerfeld_coefficient_mJ_per_K2_per_mol_of_atoms": 2.06, "density_g_per_cm3": 7.7, "volume_Å3_per_atom": 13.6, "magnetic_order": "ferromagnetic", "kind_of_order_is_decided_in_this_method": false, "net_moment_μB_per_formula_unit": 1.12, "dimensions_of_bonding": 3, "is_polar": false, "nearest_neighbours_Å": {"Ni–Ni": 2.38, "Sc–Ni": 2.78, "La–Ni": 2.82}, "neighbours": {"La": "18 Ni (6 at 2.82 and 12 at 3.18 Å) and 2 Sc at 3.37 Å", "Sc": "12 Ni (6 at 2.78, 3 at 2.85 and 3 at 2.88 Å), 3 Sc at 3.05 Å and 1 La at 3.37 Å", "Ni1": "6 Ni at 2.38 Å and 6 Sc at 2.88 Å [icosahedron]", "Ni2": "9 Ni (6 at 2.49 and 3 at 2.82 Å) and 3 La at 2.82 Å", "Ni3": "9 Ni (6 at 2.47 and 3 at 2.82 Å) and 3 La at 2.82 Å", "Ni4": "7 Ni at 2.38 to 2.49 Å, 3 Sc (2 at 2.78 and 1 at 2.85 Å) and 2 La at 3.18 Å [icosahedron]"}, "lowest_mixture_of_other_formulas": [{"formula": "LaNi5", "space_group": "P6/mmm", "share_of_atoms": 0.5, "formation_energy_eV_per_atom": -0.235, "structure_is_from": "the Materials Project"}, {"formula": "ScNi2", "space_group": "Fd-3m", "share_of_atoms": 0.5, "formation_energy_eV_per_atom": -0.488, "structure_is_from": "the Materials Project"}], "energy_above_that_mixture_meV_per_atom": -5}, "structure": {"cell": {"a": 4.884, "c": 15.803}, "sites": [["La", "2c", "1/3", "2/3", 0.25], ["Sc", "4f", "1/3", "2/3", 0.0365], ["Ni", "2a", 0, 0, 0], ["Ni", "2b", 0, 0, 0.25], ["Ni", "2d", "1/3", "2/3", 0.75], ["Ni", "12k", 0.1683, 0.3366, 0.621]], "relaxed_in": "r²SCAN", "before_relaxation": {"source": "a calculated one from the Alexandria database", "space_group": "P6_3/mmc", "cell": {"a": 4.93, "c": 15.934}, "sites": [["La", "2c", "1/3", "2/3", 0.25], ["Sc", "4f", "1/3", "2/3", 0.0366], ["Ni", "2a", 0, 0, 0], ["Ni", "2b", 0, 0, 0.25], ["Ni", "2d", "1/3", "2/3", 0.75], ["Ni", "12k", 0.1683, 0.3366, 0.6208]]}}, "notes_on_the_results": {"notes": ["The relaxed crystal is itself among the listed phases, one from Alexandria.", "The magnetic order is undecided, since the lowest states are too close to rank with confidence. DFT often gives a metal weak moments that the real one lacks, so this one's may not be real."]}, "run_times": {"relaxation_and_ground_state": ["The learned potential PET-OMat, first guess at the structure, which DFT may not use (24 atoms): 13 s on 4 vCPUs (AMD EPYC).", "r²SCAN single point, 2 runs (24 atoms): 30 s (147 k-points, light settings) and 46 s (50 k-points, spin-polarised) on 4 vCPUs (Intel Xeon).", "r²SCAN single point, 82 runs: from 11 s to 8.9 min (both of those: 24 atoms, 147 k-points, spin-polarised, light settings) on 16 vCPUs, summing to 1.8 h.", "r²SCAN relaxation (24 atoms, 192 k-points, spin-polarised, 5 steps): 48 s on 16 vCPUs (Intel Xeon).", "r²SCAN single point with band energies (24 atoms, 400 k-points, bands at 90 k-points, spin-polarised): 78 s on 16 vCPUs (Intel Xeon).", "Together these used 30 vCPU-hours."]}}